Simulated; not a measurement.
{"formula": "CaSnO3", "space_group": "R-3", "property": "surface energy and band edges", "of": {"face": "(0 0 0 1)", "termination": "Ca, with 3 O at 0.94 Å beneath it as cut"}, "method": {"name": "r²SCAN on a slab, with HSE06 for the band edges that are marked so", "program": "dft", "known_error": "In our tests on ten faces, ionisation energies were on average 0.4 eV off in HSE06 and 0.8 in r²SCAN, and up to 1.1 and 1.7 too low (MgO), and seven faces' affinities 0.3 and 0.4 eV off on average, and up to 0.9 and 1.2; the surface energy is untested."}, "notes": ["The cut breaks 22.9 Ca–O (2.46 Å) bonds per nm², for the two new faces together.", "The slab is bare and stoichiometric. A learned potential (PET-OMat) chose its cut and starting positions, from which r²SCAN relaxed it, with its middle held. A reconstruction may have been missed.", "The values leave out spin–orbit coupling.", "The remaining notes are on the crystal's structure and ground state.", "A real form can lie above another if it is made at high pressure or temperature. DFT can also misrank two forms, as r²SCAN puts rutile above anatase, and hcp Co above bcc.", "The gap in r²SCAN is typically 20 to 30% too narrow, by our tests."], "values": {"surface_energy_J_per_m2": 0.93, "ionisation_energy_eV": 4.45, "electron_affinity_eV": 0.66, "ionisation_energy_hse06_eV": 5.15, "electron_affinity_hse06_eV": 0.35, "gap_at_face_eV": 3.79, "tensile_surface_stress_averaged_over_directions_N_per_m": -0.1, "outer_atoms_move_out_from_slab_middle_A": {"Ca": -0.31}}, "measured": ["Measured on CaSnO3 (Pnma): ionisation energy 8.207 eV (film, 17 nm, in situ UPS).", "Measured on CaSnO3 (Pnma): ionisation energy 8.305 eV (film, 12 nm, in situ UPS)."], "structure": {"cell": {"a": 5.502, "c": 15.3}, "sites": [["Ca", "6c", 0, 0, 0.1376], ["Sn", "6c", 0, 0, 0.3456], ["O", "18f", 0.0195, 0.3885, 0.924]], "relaxed_in": "r²SCAN", "starting_structure": "a measured one from the Crystallography Open Database", "slab": {"atoms": 40, "thickness_A": 20.4, "surface_cell": {"a": 5.5, "b": 5.5, "gamma": 120.0}}}, "ground_state": {"method": "r²SCAN", "program": "dft", "energy_above_hull_meV_per_atom": 13, "magnetic_order": "none"}, "notes_on_the_results": {"notes": ["The remaining notes are on the crystal's structure and ground state.", "The crystal lies 13 meV per atom above another structure of this formula, a measured one (COD 9015404) in space group Pnma."]}, "run_times": {"this_property": ["The learned potential PET-OMat, first guess at the structure, which DFT may not use (10 atoms): 9 s on 4 vCPUs (AMD EPYC).", "The learned potential PET-OMat, screening and relaxations of candidate slabs, 3 runs (at most 128 atoms): from 71 s (1 face) to 4.7 min (14 faces) on 16 vCPUs, summing to 7.3 min.", "r²SCAN relaxation in a fixed cell, 6 runs (cell with vacuum): from 7 s (30 atoms, 9 k-points, 4 steps) to 23 s (60 atoms, 6 k-points, 5 steps) on 16 vCPUs (AMD EPYC), summing to 88 s.", "r²SCAN single point, 7 runs: from 8 s (10 atoms, 80 k-points) to 22 s (40 atoms, 16 k-points, cell with vacuum) on 4 vCPUs (AMD EPYC), summing to 88 s.", "r²SCAN single point, 5 runs (cell with vacuum): from 12 s (40 atoms, 6 k-points) to 27 s (60 atoms, 12 k-points) on 16 vCPUs, summing to 88 s.", "r²SCAN single point with band energies, 3 runs (cell with vacuum): from 17 s (40 atoms, 16 k-points, bands at 14 k-points) to 71 s (60 atoms, 12 k-points, bands at 29 k-points) on 16 vCPUs, summing to 2.3 min.", "r²SCAN single point with band energies, 2 runs (10 atoms, bands at 1 k-point): 5 s (50 k-points) and 6 s (4×4×4 k-mesh) on 4 vCPUs (AMD EPYC).", "HSE06 single point with band energies (10 atoms, 50 k-points, bands at 2 k-points): 14 s on 16 vCPUs (Intel Xeon).", "HSE06 single point, 3 runs (cell with vacuum): from 79 s (30 atoms, 9 k-points) to 8.7 min (40 atoms, 6 k-points) on 16 vCPUs, summing to 14 min.", "Together these used 7.1 vCPU-hours.", "These runs were for 3 cuts of its faces together."]}}